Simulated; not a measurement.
{"formula": "SrAu10In", "space_group": "Pmmm", "property": "Bader charges", "method": {"name": "r²SCAN, with Bader's analysis of the density", "program": "our DFT code", "known_error": "In our tests on over 100 crystals, our DFT code's and VASP's mean charges of an element differed by 0.01 e in the median, and by about 0.3 e at most, in perchlorates, where our DFT code's match a calculation with all the electrons."}, "notes": ["Sites are numbered by element in the order of the structure's list, and are given only where an element's atoms differ by 0.05 e or more.", "A Bader charge is not an oxidation state: in a salt it's usually smaller, and in an alloy it also counts how the atoms share the space.", "Our own script averages the atoms' charges, and gives any maximum of the density on a bond between two like atoms of a non-metal or metalloid to those atoms.", "Electrons between the atoms, as in an electride, count as an atom's unless the density has a maximum there.", "The values leave out spin–orbit coupling."], "values": {"mean_charges_e": {"Sr": 1.52, "Au": -0.23, "In": 0.73}, "charges_of_unlike_sites_e": {"Au1": -0.14, "Au2": -0.25, "Au3": -0.23, "Au4": -0.3, "Au5": -0.2}, "mean_basin_volumes_Å3": {"Sr": 18.8, "Au": 21.0, "In": 23.1}}, "structure": {"cell": {"a": 4.66, "b": 5.638, "c": 9.578}, "sites": [["Sr", "1a", 0, 0, 0], ["Au", "1d", 0.5, 0, 0.5], ["Au", "1f", 0.5, 0.5, 0], ["Au", "2q", 0, 0, 0.3411], ["Au", "2r", 0, 0.5, 0.1909], ["Au", "4v", 0.5, 0.2429, 0.2426], ["In", "1g", 0, 0.5, 0.5]], "relaxed_in": "r²SCAN", "starting_structure": "a calculated one from the Alexandria database"}, "ground_state": {"method": "r²SCAN", "program": "our DFT code", "energy_above_hull_meV_per_atom": 38, "magnetic_order": "none"}, "run_times": {"this_property": ["Our DFT code, r²SCAN single point with Bader charges (12 atoms, 378 k-points): 20 s on 16 vCPUs (Intel Xeon)."]}}